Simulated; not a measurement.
{"formula": "SiNF", "space_group": "Pmn2_1", "property": "core-level binding energy in X-ray photoemission", "of": {"line": "N 1s"}, "method": {"name": "HSE06 without the valence electrons' spin–orbit coupling, with a core electron taken out of one atom in a supercell of 48 atoms, and the valence electrons relaxed (ΔSCF)", "program": "dft", "known_error": "In our tests without moments, this calculation in HSE06 missed 25 measured lines of B to Ti by 0.45 eV on average, mostly on the low side."}, "notes": ["The hole leaves the supercell charged. The DFT code adds 0.90 eV for its periodic images, with the electrons' permittivity of 2.4 to 3.1 that it gives in r²SCAN.", "Counted from the valence band's top, an energy tells as much of that top as of the atom's charge, and a spectrum that is counted from the Fermi level would lie higher.", "The energies are the calculation's own, with no measured line to set their scale. In the supercell, the DFT code's search for a lower state of the electrons was off. Satellites, vibrations and surfaces are left out.", "The remaining notes are on the crystal's structure and ground state.", "The gap in r²SCAN+rVV10 is typically 20 to 30% too narrow, by our tests."], "caution": "The crystal's structure or ground state is in some doubt; see the notes after the results.", "values": {"binding_energy_from_the_valence_band_top_eV": 395.17, "counted_from": "the valence band's top"}, "structure": {"cell": {"a": 2.892, "b": 4.823, "c": 4.829}, "sites": [["Si", "2a", 0, 0.1114, 0], ["N", "2a", 0, 0.984, 0.3332], ["F", "2a", 0, 0.4399, 0.0243]], "relaxed_in": "r²SCAN+rVV10", "starting_structure": "a calculated one from the Alexandria database"}, "ground_state": {"method": "r²SCAN+rVV10", "program": "dft", "energy_above_hull_meV_per_atom": 13, "magnetic_order": "none"}, "notes_on_the_results": {"notes": ["The same calculation in plain r²SCAN gives 396.32 eV. Part of that difference is the core's own, and alike in all of the element's crystals.", "The remaining notes are on the crystal's structure and ground state.", "The crystal lies 13 meV per atom above another structure of this formula, one from our own calculations in space group Pca2_1."]}, "run_times": {"this_property": ["HSE06 single point (6 atoms, 64 k-points): 7 s on 16 vCPUs (AMD EPYC).", "r²SCAN DFPT permittivity and Born charges with their ground state (6 atoms, 128 k-points, further k-points of its own for the field's response): 14 s on 4 vCPUs (AMD EPYC).", "pydefect, image-charge correction: 2 s on 4 vCPUs (AMD EPYC).", "HSE06 ΔSCF core-level binding energy from a ground state and a spin-polarised core-hole run (48 atoms, 2×2×2 k-mesh): 6.8 min on 16 vCPUs (Intel Xeon).", "r²SCAN+rVV10 single point (6 atoms, 64 k-points): 4 s on 4 vCPUs (AMD EPYC).", "r²SCAN single point (6 atoms, 64 k-points): 6 s on 4 vCPUs (AMD EPYC).", "r²SCAN ΔSCF core-level binding energy from a ground state and a spin-polarised core-hole run (48 atoms, 2×2×2 k-mesh): 22 s on 16 vCPUs (AMD EPYC).", "Together these used 2.0 vCPU-hours."]}}